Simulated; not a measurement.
{"formula": "Ag2MgO4", "space_group": "I4_1/a", "property": "dielectric response", "method": {"name": "r²SCAN perturbation theory, at 0 K", "program": "dft", "known_error": "In our tests against measurements, in r²SCAN, electronic permittivities over 5, in transition metals' compounds, were typically 16% too high (12 crystals)."}, "notes": ["In our tests on crystals that have gaps under 1.5 eV and no Pb or Bi, the electronic permittivity was up to 40% off.", "The indices and the reflectance, at normal incidence, hold well below the gap and above the vibrations, and the polarisability is by Clausius and Mossotti's relation. A single permittivity is a mean over directions, and the single index and the reflectance follow from the mean electronic permittivity. The principal indices are listed lowest first, and the birefringence is their spread.", "Tensors have x along a and y in the plane of a and b, and a Born tensor is that of the atom at its site's listed position, with a row for each direction of the field.", "The listed frequencies are harmonic, at Γ and transverse, with each degenerate set given once, and a negative one is imaginary. Stability away from Γ wasn't calculated.", "The remaining notes are on the crystal's structure and ground state.", "In our tests on oxides and fluorides of Cu or Ag that is beyond divalent, the gap in r²SCAN was typically 45 to 65% narrower than HSE06's, which may itself be too wide."], "caution": "Some of these results are doubtful; see the notes after them.", "structure": {"origin_choice": 2, "cell": {"a": 5.626, "c": 10.077}, "sites": [["Ag", "8c", 0, 0, 0], ["Mg", "4b", 0, 0.25, 0.625], ["O", "16f", 0.1757, 0.0654, 0.8303]], "relaxed_in": "r²SCAN", "starting_structure": "a calculated one from the Alexandria database"}, "values": {"static_permittivity": null, "electronic_permittivity": 8.56, "ionic_permittivity": null, "refractive_index": 2.92, "principal_refractive_indices": [2.736, 2.736, 3.271], "birefringence": 0.535, "reflectance_below_the_gap": 0.241, "electronic_polarisability_Å3_per_formula_unit": 13.6, "static_permittivity_tensor": null, "electronic_permittivity_tensor": [[7.48, 0, 0], [0, 7.48, 0], [0, 0, 10.7]], "born_charges_e": [{"site": "Ag", "mean": 2.03, "tensor": [[2.91, 0.46, -0.23], [0.55, 0.77, 0.34], [0.52, -0.15, 2.42]]}, {"site": "Mg", "mean": 2.44, "tensor": [[2.54, -0.24, 0], [0.24, 2.54, 0], [0, 0, 2.24]]}, {"site": "O", "mean": -1.63, "tensor": [[-1.38, 0.25, 0.72], [0.09, -1.72, -0.67], [0.5, -0.53, -1.77]]}], "infrared_active_frequencies_cm-1": [-61, 142, 160, 190, 191, 259, 367, 371, 526, 547, 596, 607], "permittivity_that_each_adds": null, "other_optical_frequencies_cm-1": [27, 133, 192, 222, 226, 276, 319, 319, 403, 465, 473, 477, 509, 528, 542, 588, 613], "highest_polar_longitudinal_frequency_cm-1": 650}, "ground_state": {"method": "r²SCAN", "program": "dft", "energy_above_hull_meV_per_atom": 88, "magnetic_order": "none"}, "notes_on_the_results": {"notes": ["The least direct gap is only 1.36 eV in r²SCAN, whose gaps are usually too narrow, so the electronic permittivity and the figures that grow with it may be too large. In our tests r²SCAN's ε∞ was 7% above measurement in GaAs, but 29% in Cu₂O, whose band edge has d states.", "The static permittivity is too unsure to count as a result. A vibration at Γ is imaginary, at 61i cm⁻¹, so in r²SCAN the crystal would distort, unless zero-point motion or heat holds it. The ions' response holds only at a minimum. Moving the atoms along the vibration at 61i cm⁻¹ would lower the space group to I4_1. From the electrons and the real vibrations alone, the static permittivity would be 11.2 in the plane of a and b and 12.7 along c, with a mean of 11.7. That leaves out a polar vibration that came out imaginary or at zero, so a real crystal's value may be far higher for a field along that vibration's dipole.", "The lowest optical vibration's kinetic energy is 90% Mg, and the highest one's 89% O and 11% Ag.", "The structure's symmetry forbids piezoelectricity."]}, "run_times": {"this_property": ["r²SCAN DFPT Γ-point phonons, permittivity and Born charges with their ground state (14 atoms, 128 k-points, further k-points of its own for the field's response): 36 s on 16 vCPUs (AMD EPYC)."]}}